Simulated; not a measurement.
{"formula": "SrCoRuO6", "space_group": "P312", "property": "band gap", "method": {"name": "HSE06, without phonons or spin–orbit coupling", "program": "dft", "known_error": "In our one test on a magnet of a 4d or 5d metal HSE06's gap was about 2 eV wider than the measured one, and in 44 magnetic insulators of 3d metals it missed by 0.7 eV on average."}, "notes": ["Whether the gap is direct is judged in the zone of the magnetic cell, which is twice as large as the crystal's primitive cell and folds its bands.", "If this gap lies between the filled and the empty d levels of Co, HSE06 may overstate it, since in pyrite it sets such levels over 1 eV farther apart than GW does (Zhang and Jiang, 2021, Front. Chem. 9, 747972).", "An atomic sphere holds only a third to three quarters of a 4d or 5d ion's spin.", "The remaining notes are on the crystal's structure and ground state.", "r²SCAN+U can choose the wrong magnetic order, or give one to a crystal that really has none."], "caution": "Some of these results are doubtful; see the notes after them.", "values": {"band_gap_eV": 1.11, "gap_type": "indirect", "least_direct_gap_eV": 1.46, "sizes_of_the_largest_moments_within_atomic_spheres_μB": {"Ru": 0.6}}, "structure": {"cell": {"a": 5.022, "c": 5.294}, "sites": [["Sr", "1a", 0, 0, 0], ["Co", "1d", "1/3", "2/3", 0.5], ["Ru", "1f", "2/3", "1/3", 0.5], ["O", "6l", 0.0028, 0.3909, 0.698]], "relaxed_in": "r²SCAN+U (U = 2.3 eV on Co)", "starting_structure": "a calculated one from the Alexandria database"}, "ground_state": {"method": "r²SCAN+U", "program": "dft", "energy_above_hull_meV_per_atom": 50, "band_gap_eV": 0.4, "magnetic_order": "antiferromagnetic"}, "notes_on_the_results": {"notes": ["HSE06 can hold up moments and open a false gap in a compound of a 4d or 5d metal that is really a metal, as many ruthenates and molybdates are.", "The remaining notes are on the crystal's structure and ground state.", "The ground state leaves out spin–orbit coupling, which is strong on Ru, and can change or remove the moments, and with them the order and any gap."]}, "run_times": {"this_property": ["HSE06 single point with band energies (18 atoms, 32 k-points, bands at 4 k-points, spin-polarised): 77 s on 16 vCPUs (AMD EPYC)."]}}